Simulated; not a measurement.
{"formula": "SrAl2Te4", "space_group": "Cccm", "property": "orbital make-up of the electronic states", "method": {"name": "r²SCAN+rVV10, with Löwdin's projections of the states", "program": "our DFT code", "known_error": "In our tests on 61 crystals, our DFT code and VASP agreed within 0.05 eV on a centre and 1 point on a share nine times in ten, but another choice of orbitals often changes a share by 10 to 60% of itself, and typically moves a centre by 0.1 eV, or by 0.3 for an early metal's d and 0.7 for a metal's p."}, "notes": ["Our DFT code projects the states on free atoms' orbitals, made orthogonal by Löwdin's method, and our own script averages over energy, so counts and shares are approximate.", "A shell's centre is the mean energy of the middle 80% of its filled states, over all its element's atoms, and its marks are the means around their 10% and 90% points. Its count includes its share of the bonds, so a formally empty shell has one too.", "Energies are from the valence-band top, and states are counted down to −17 eV. A shell may have gaps between its marks, so its centre is a mean and needn't be a level. Weight in a distant band can pull a mark far out, and the centre too.", "The shares of the highest filled and the lowest empty state are means over any states that are degenerate with them. Those within 0.3 eV can differ, since a flatter band nearby can outweigh that state.", "The empty d shell of Sr is projected on for the shares, and not for the counts.", "The d shell of Sr is wide enough to take in part of the neighbours' states, so its weight in the filled states can be too high.", "These states are calculated without spin–orbit coupling, which would split Te 5p.", "The remaining notes are on the crystal's structure and ground state.", "The gap in r²SCAN+rVV10 is typically 20 to 30% too narrow, by our tests.", "With spin–orbit coupling a gap in r²SCAN+rVV10 is usually too narrow, so it needn't be nearer the real one than the gap without."], "caution": "Some of these results are doubtful; see the notes after them.", "values": {"filled_shells": {"Al 3p": {"electrons_per_atom": 1.8, "centre_eV": null, "lower_mark_eV": null, "upper_mark_eV": -1.2}, "Te 5s": {"electrons_per_atom": 1.7, "centre_eV": -10.41, "lower_mark_eV": -11.3, "upper_mark_eV": -6.4}, "Te 5p": {"electrons_per_atom": 4.6, "centre_eV": -1.85, "lower_mark_eV": -4.3, "upper_mark_eV": -0.5}}, "shares_within_0.3_eV_of_the_valence_band_top_percent": {"Te 5p": 91, "Al 3p": 4, "Sr 4d": 3, "Te 5s": 1, "the rest": 2}, "shares_within_0.3_eV_of_the_conduction_band_bottom_percent": {"Te 5p": 25, "Sr 4d": 17, "Al 3p": 2, "the rest": 56}, "shares_of_the_highest_filled_state_percent": {"Te 5p": 94, "Sr 4d": 2, "Al 3p": 2, "Te 5s": 1, "the rest": 1}, "shares_of_the_lowest_empty_state_percent": {"Te 5p": 23, "Sr 4d": 17, "the rest": 59}}, "structure": {"cell": {"a": 6.726, "b": 11.732, "c": 11.765}, "sites": [["Sr", "4a", 0, 0, 0.25], ["Al", "8l", 0.001, 0.2571, 0], ["Te", "8k", 0.25, 0.25, 0.1723], ["Te", "8l", 0.2391, 0.9221, 0]], "relaxed_in": "r²SCAN+rVV10", "starting_structure": "a calculated one from the Alexandria database"}, "ground_state": {"method": "r²SCAN+rVV10", "program": "our DFT code", "energy_above_hull_meV_per_atom": 0, "magnetic_order": "none"}, "notes_on_the_results": {"notes": ["Part of Al 3p lies far down, among the s bands, which pull its lower mark down to −10.7 eV, and can pull its centre too, which comes out at −4.72 eV, so neither is given as a value.", "The rest of the states lies in shells that aren't named, such as most elements' outer s, or in no orbital, as between the atoms. At the conduction-band bottom it is so large that the named shells are a poor description. Most metals' empty p shells aren't projected on, so their neighbours' counts and shares take in part of that weight."]}, "run_times": {"this_property": ["Our DFT code, r²SCAN+rVV10 single point with density of states, 2 runs (14 atoms, 75 k-points, 500-point k-mesh for the density of states): 32 to 44 s each on 16 vCPUs (AMD EPYC).", "Of these, the runs added for the analysis of the shells (methods run: r²SCAN+rVV10) used 8.5 vCPU-minutes.", "Of these, the runs added for the analysis of the band edges (methods run: r²SCAN+rVV10) used 12 vCPU-minutes.", "A calculation may also rest on runs that weren't added for it."]}}